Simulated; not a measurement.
{"material": "LaSi on InAlP₂(110)", "family": "semiconductors under one contact", "design": {"semiconductor": "InAlP2", "face": "(110)", "contact": "LaSi"}, "name": "LaSi on InAlP₂(110)", "semiconductor": "InAlP2", "semiconductor_face": "(110)", "contact": "LaSi", "contact_structure": "FeB type", "contact_space_group": "Pnma", "spin": "none, so any magnetic order is left out", "terminating_element": null, "segregated_element": null, "method": "Periodic cells of alternating semiconductor and contact, each with two interfaces and its own orientation of the contact, which takes the strain. The learned potential PET-MAD chose each cell's endings and arrangement. Our DFT code then relaxed all but the semiconductor's middle in r²SCAN (PAW, 480 eV). A barrier joins r²SCAN's Fermi level to the bulk's HSE06 band edges through the electrostatic potential in that middle, with spin–orbit coupling in the valence edge. It and the interface energy are means of the cell's two interfaces. The interface energy is against the bulk semiconductor and the strained contact, whose strain energy is the learned potential's, at the chemical potentials given, which are in the middle of any range that is left free, and against the pure element for any added atoms. That with no reservoir has each cell at the potentials that favour it least, of those that the two crystals allow with the difference between the two mixed elements held as given. A relaxation has settled once its forces are under 0.12 eV/Å and the next step promises under 0.03 eV, or once they are under 0.35 eV/Å and two steps have gained under 0.03 eV.", "check_against_measurements": {"summary": "The calculated electron barriers were compared with 84 published values, for cleanly laid metals and a few silicides on 16 semiconductors, and their difference between two semiconductors under one contact was 0.42 eV off (root mean square), or 0.38 eV without two partly finished cases. Diamond, SiC, GaN and ZnO were then set aside, as their barriers had been 0.6 to 1.2 eV off in separate checks of changing the contact, and on the other eleven it was 0.30 eV off, against 0.58 eV for predicting none, with barriers that were 0.16 eV too low on average, and nearly 0.4 eV on ZnS, ZnTe and CdTe. The difference between two contacts on one III–V crystal was worse than predicting none, and so was that between two nitrides or other such compounds on Si or Ge. On Ge, counting a later comparison, six of the seven contacts that were calculated under 0.35 eV measure 0.49 to 0.60. The ordered alloys, InAs, GaSb, AlSb, AlP, BP, BAs, BeTe, CdSe, the polar faces of CdS, compound contacts on any of these but Si and Ge, hole barriers, interface energies and the effect of changing the face are unchecked.", "properties": {"electron barrier": {"bar": "missed, with an error in a change of 0.42 eV, against a bar of 0.40 and 1.50 for predicting no change, once two partly finished cases are counted", "least_change_taken_as_resolved": "0.45 eV"}}, "failed": {"a barrier's change between two contacts on one III–V crystal": "an error in a change of 0.22 eV, against a bar of 0.40 and 0.17 for predicting no change", "a barrier's change between two nitrides or other such compounds on Si or Ge": "an error in a change of 0.36 eV, against a bar of 0.40 and 0.26 for predicting no change"}}, "notes": ["every interface is clean and at 0 K; the search lets the outer 3 to 4 Å of each crystal mix, which for a reactive metal can take up most or all of the contact, as that may be only 11 Å thick", "the search is short and can miss the lowest arrangement, and the barriers have no image lowering or band bending", "the k-mesh is shifted to leave out the zone's centre, so states at a band's very edge aren't sampled; a negative barrier means that the Fermi level lies in the band, and its size is rough", "VASP supplied the band edges' small steps from the k-mesh to the true extrema, and the spin–orbit shift", "the two mixed elements' chemical potentials differ as the energies of formation of InP and AlP do, or as nearly as the contact allows", "InAlP₂ is an ordered crystal, which stands for the alloy with equal parts"], "caution": "Some of these results are doubtful; see the notes after them.", "electron_barrier_eV": 1.11, "hole_barrier_eV": 1.13, "hse06_band_gap_eV": 2.23, "interface_energy_J_per_m2": -0.67, "interface_energy_with_no_reservoir_J_per_m2": 0.18, "values_are": "means over the cells", "cells_without_a_result": 0, "barrier_standard_error_eV": 0.19, "barrier_standard_error_is": "from these cells' scatter", "chemical_potentials_against_the_elements_eV": {"In": -0.36, "Al": -1.1, "P": -0.36, "La": -0.8, "Si": -0.8}, "cells": [{"contact_face": "(100)", "contact_strains_percent": [0.0, -6.2], "area_angstrom2": 45.7, "formula": "Al12In14La17P30Si12", "electron_barrier_eV": 1.3, "hole_barrier_eV": 0.93, "interface_energy_J_per_m2": -0.75, "rough_electron_barriers_at_the_semiconductors_upper_and_lower_faces_from_the_field_in_its_middle_eV": [1.04, 1.56], "k_mesh": [4, 4, 1], "largest_force_eV_per_angstrom": 0.076, "relaxation_settled": true, "thickest_mixed_layer_angstrom": 2.3, "contact_atoms": 29, "contact_atoms_over_3.6_angstrom_from_the_semiconductors": 20, "structure_from_the_learned_potential": {"lattice_angstrom": [[4.012, 5.692, 0.0], [-4.012, 5.692, 0.0], [2.145, -1.069, 44.655]], "species": ["Si", "Si", "Si", "Si", "La", "La", "La", "La", "P", "P", "P", "In", "La", "P", "In", "P", "P", "Al", "Al", "In", "In", "P", "P", "Al", "P", "Al", "P", "In", "In", "P", "P", "Al", "P", "Al", "P", "In", "In", "P", "P", "Al", "P", "Al", "P", "In", "In", "P", "P", "Al", "P", "Al", "P", "P", "P", "In", "In", "Al", "Al", "P", "P", "In", "In", "P", "P", "P", "P", "La", "La", "La", "La", "Si", "Si", "Si", "Si", "La", "La", "La", "La", "Si", "Si", "Si", "Si", "La", "La", "La", "La"], "cartesian_positions_angstrom": [[-2.134, 6.076, -18.656], [1.851, 6.071, -18.651], [-0.141, 10.466, -18.081], [-0.164, 4.75, -18.046], [-0.128, 7.684, -16.917], [-0.122, 1.902, -16.887], [1.81, 4.897, -15.471], [-1.995, 4.887, -15.045], [1.87, 7.713, -14.838], [-2.125, 7.774, -14.799], [-0.277, 10.649, -13.588], [-0.144, 7.52, -13.059], [-0.098, 1.923, -12.571], [-0.399, 4.833, -12.438], [1.088, 9.774, -11.592], [2.121, 6.916, -10.183], [-2.033, 7.154, -10.18], [-0.04, 5.776, -10.164], [-3.881, 5.719, -9.674], [2.078, 8.453, -8.11], [-2.049, 8.551, -8.072], [-0.022, 4.452, -8.111], [0.043, 9.97, -7.861], [-4.012, 5.692, -6.018], [-2.006, 6.986, -6.018], [0.0, 5.692, -6.018], [2.006, 6.986, -6.018], [2.006, 2.846, -4.012], [-2.006, 2.846, -4.012], [0.0, 10.09, -4.012], [0.0, 4.398, -4.012], [-4.012, 5.692, -2.006], [-2.006, 6.986, -2.006], [0.0, 5.692, -2.006], [2.006, 6.986, -2.006], [2.006, 2.846, 0.0], [-2.006, 2.846, 0.0], [0.0, 10.09, 0.0], [0.0, 4.398, 0.0], [-4.012, 5.692, 2.006], [-2.006, 6.986, 2.006], [0.0, 5.692, 2.006], [2.006, 6.986, 2.006], [2.006, 2.846, 4.012], [-2.006, 2.846, 4.012], [0.0, 10.09, 4.012], [0.0, 4.398, 4.012], [-4.012, 5.692, 6.018], [-2.006, 6.986, 6.018], [0.0, 5.692, 6.018], [2.006, 6.986, 6.018], [-0.004, 4.408, 8.037], [-0.004, 10.1, 8.037], [2.001, 8.549, 8.008], [-2.01, 8.549, 8.008], [-0.008, 5.674, 10.075], [-0.008, 11.365, 10.075], [1.998, 6.966, 10.0], [-2.014, 6.966, 10.0], [1.995, 8.559, 11.906], [-2.017, 8.559, 11.906], [-0.009, 4.498, 12.126], [-0.009, 10.19, 12.126], [-1.992, 7.648, 14.279], [2.02, 7.648, 14.279], [1.975, 4.832, 14.585], [-2.036, 4.832, 14.585], [0.002, 7.763, 16.308], [0.002, 2.071, 16.308], [-0.009, 10.644, 17.33], [-0.009, 4.952, 17.33], [-2.011, 3.683, 17.975], [2.001, 3.683, 17.975], [2.0, 6.492, 19.312], [-2.012, 6.492, 19.312], [-0.004, 3.68, 20.402], [-0.004, 9.373, 20.401], [-0.006, 0.825, 21.723], [-0.006, 6.517, 21.722], [1.996, 7.861, 22.24], [-2.008, 7.86, 22.24], [1.999, 5.016, 23.571], [-2.01, 5.019, 23.576], [-0.004, 2.18, 24.643], [-0.009, 7.88, 24.674]]}, "structure_relaxed_in_r2scan": {"lattice_angstrom": [[4.012, 5.692, 0.0], [-4.012, 5.692, 0.0], [2.156, -1.023, 44.745]], "species": ["Si", "Si", "Si", "Si", "La", "La", "La", "La", "P", "P", "P", "In", "La", "P", "In", "P", "P", "Al", "Al", "In", "In", "P", "P", "Al", "P", "Al", "P", "In", "In", "P", "P", "Al", "P", "Al", "P", "In", "In", "P", "P", "Al", "P", "Al", "P", "In", "In", "P", "P", "Al", "P", "Al", "P", "P", "P", "In", "In", "Al", "Al", "P", "P", "In", "In", "P", "P", "P", "P", "La", "La", "La", "La", "Si", "Si", "Si", "Si", "La", "La", "La", "La", "Si", "Si", "Si", "Si", "La", "La", "La", "La"], "cartesian_positions_angstrom": [[-2.148, 6.039, -18.657], [1.852, 6.058, -18.672], [-0.171, 10.44, -18.12], [-0.151, 4.731, -18.072], [-0.119, 7.687, -16.919], [-0.12, 1.871, -16.846], [1.823, 4.883, -15.464], [-1.968, 4.871, -15.029], [1.854, 7.717, -14.841], [-2.121, 7.76, -14.805], [-0.254, 10.703, -13.612], [-0.175, 7.549, -13.034], [-0.048, 1.927, -12.517], [-0.414, 4.838, -12.428], [1.062, 9.724, -11.575], [2.11, 6.926, -10.192], [-2.029, 7.146, -10.171], [-0.034, 5.768, -10.148], [-3.888, 5.712, -9.668], [2.072, 8.452, -8.106], [-2.048, 8.547, -8.065], [-0.018, 4.445, -8.102], [0.037, 9.967, -7.852], [-4.012, 5.692, -6.018], [-2.006, 6.986, -6.018], [0.0, 5.692, -6.018], [2.006, 6.986, -6.018], [2.006, 2.846, -4.012], [-2.006, 2.846, -4.012], [0.0, 10.09, -4.012], [0.0, 4.398, -4.012], [-4.012, 5.692, -2.006], [-2.006, 6.986, -2.006], [0.0, 5.692, -2.006], [2.006, 6.986, -2.006], [2.006, 2.846, 0.0], [-2.006, 2.846, 0.0], [0.0, 10.09, 0.0], [0.0, 4.398, 0.0], [-4.012, 5.692, 2.006], [-2.006, 6.986, 2.006], [0.0, 5.692, 2.006], [2.006, 6.986, 2.006], [2.006, 2.846, 4.012], [-2.006, 2.846, 4.012], [0.0, 10.09, 4.012], [0.0, 4.398, 4.012], [-4.012, 5.692, 6.018], [-2.006, 6.986, 6.018], [0.0, 5.692, 6.018], [2.006, 6.986, 6.018], [-0.004, 4.407, 8.039], [-0.004, 10.099, 8.039], [2.002, 8.548, 8.0], [-2.009, 8.548, 8.0], [-0.005, 5.669, 10.074], [-0.005, 11.361, 10.074], [2.0, 6.958, 9.984], [-2.011, 6.958, 9.984], [1.996, 8.551, 11.886], [-2.016, 8.551, 11.885], [-0.011, 4.501, 12.127], [-0.011, 10.193, 12.127], [-1.976, 7.636, 14.256], [2.035, 7.636, 14.257], [1.975, 4.817, 14.561], [-2.037, 4.816, 14.565], [0.008, 7.745, 16.284], [0.009, 2.055, 16.285], [-0.009, 10.654, 17.34], [-0.008, 4.959, 17.34], [-2.011, 3.693, 17.93], [2.004, 3.691, 17.932], [1.995, 6.531, 19.286], [-2.014, 6.531, 19.286], [-0.007, 3.704, 20.437], [-0.005, 9.393, 20.436], [-0.01, 0.814, 21.744], [-0.007, 6.507, 21.75], [2.0, 7.896, 22.271], [-2.013, 7.894, 22.264], [1.992, 5.001, 23.591], [-2.011, 5.006, 23.591], [0.006, 2.174, 24.733], [-0.016, 7.829, 24.757]]}}, {"contact_face": "(010)", "contact_strains_percent": [-5.5, -6.2], "area_angstrom2": 45.7, "formula": "Al12In12La15P29Si12", "electron_barrier_eV": 0.91, "hole_barrier_eV": 1.32, "interface_energy_J_per_m2": -0.59, "rough_electron_barriers_at_the_semiconductors_upper_and_lower_faces_from_the_field_in_its_middle_eV": [0.98, 0.85], "k_mesh": [6, 4, 1], "largest_force_eV_per_angstrom": 0.09, "relaxation_settled": true, "thickest_mixed_layer_angstrom": 2.3, "contact_atoms": 27, "contact_atoms_over_3.6_angstrom_from_the_semiconductors": 13, "structure_from_the_learned_potential": {"lattice_angstrom": [[0.0, 5.692, 0.0], [-8.024, 0.0, 0.0], [2.904, 0.808, 41.756]], "species": ["Si", "Si", "La", "La", "P", "Si", "La", "La", "P", "La", "In", "P", "P", "In", "P", "P", "Al", "Al", "In", "In", "P", "P", "Al", "P", "Al", "P", "In", "In", "P", "P", "Al", "P", "Al", "P", "In", "In", "P", "P", "Al", "P", "Al", "P", "In", "In", "P", "P", "Al", "P", "Al", "P", "P", "P", "In", "In", "Al", "Al", "P", "P", "P", "P", "La", "La", "Si", "P", "Si", "La", "La", "Si", "Si", "Si", "La", "La", "Si", "Si", "La", "La", "Si", "Si", "La", "La"], "cartesian_positions_angstrom": [[-5.277, 1.275, -17.799], [-1.304, 2.761, -17.72], [-6.451, 4.102, -17.791], [-2.437, 5.626, -17.774], [-4.646, 5.759, -15.896], [-0.735, 4.045, -15.758], [-3.965, 2.936, -15.506], [-7.353, 1.154, -15.461], [-1.507, 2.58, -14.202], [-2.203, 5.656, -13.425], [-6.106, 2.65, -12.522], [-7.87, 4.592, -12.017], [-4.111, 4.268, -11.931], [-1.849, 3.083, -11.588], [-6.014, 1.426, -10.144], [-1.995, 1.154, -10.039], [-4.139, 5.676, -10.04], [-7.891, 5.705, -9.974], [-6.001, 2.835, -8.052], [-2.017, 2.843, -8.025], [-4.015, 4.414, -8.016], [-8.01, 4.38, -7.999], [-4.012, 0.0, -6.018], [-6.018, 1.294, -6.018], [-8.024, 0.0, -6.018], [-2.006, 1.294, -6.018], [-6.018, 2.846, -4.012], [-2.006, 2.846, -4.012], [-4.012, 4.398, -4.012], [-8.024, 4.398, -4.012], [-4.012, 0.0, -2.006], [-6.018, 1.294, -2.006], [-8.024, 0.0, -2.006], [-2.006, 1.294, -2.006], [-6.018, 2.846, 0.0], [-2.006, 2.846, 0.0], [-4.012, 4.398, 0.0], [-8.024, 4.398, 0.0], [-4.012, 0.0, 2.006], [-6.018, 1.294, 2.006], [-8.024, 0.0, 2.006], [-2.006, 1.294, 2.006], [-6.018, 2.846, 4.012], [-2.006, 2.846, 4.012], [-4.012, 4.398, 4.012], [-8.024, 4.398, 4.012], [-4.012, 0.0, 6.018], [-6.018, 1.294, 6.018], [-8.024, 0.0, 6.018], [-2.006, 1.294, 6.018], [-3.99, 4.365, 7.97], [-0.02, 4.363, 8.044], [-5.999, 2.86, 8.005], [-2.014, 2.773, 8.094], [-4.077, 5.616, 9.949], [-7.996, 5.794, 9.951], [-6.037, 1.423, 10.054], [-2.088, 1.282, 10.163], [-3.902, 4.333, 12.058], [-7.661, 5.374, 12.324], [-0.511, 2.646, 12.283], [-4.666, 1.559, 12.666], [-5.86, 4.403, 13.183], [-2.135, 0.967, 13.972], [-6.445, 2.884, 14.85], [-7.684, 5.896, 15.296], [-3.684, 4.731, 15.418], [-2.382, 2.025, 15.885], [-5.799, 4.936, 17.876], [-1.85, 0.565, 17.688], [-4.788, 2.036, 17.612], [-0.511, 3.443, 17.656], [-2.369, 1.972, 19.698], [-6.35, 3.559, 19.82], [-3.518, 4.826, 19.847], [-7.557, 0.7, 19.826], [-5.861, 4.843, 21.942], [-1.841, 0.746, 21.877], [-4.67, 2.016, 21.908], [-0.669, 3.562, 21.87]]}, "structure_relaxed_in_r2scan": {"lattice_angstrom": [[0.0, 5.692, 0.0], [-8.024, 0.0, 0.0], [2.784, 1.344, 42.058]], "species": ["Si", "Si", "La", "La", "P", "Si", "La", "La", "P", "La", "In", "P", "P", "In", "P", "P", "Al", "Al", "In", "In", "P", "P", "Al", "P", "Al", "P", "In", "In", "P", "P", "Al", "P", "Al", "P", "In", "In", "P", "P", "Al", "P", "Al", "P", "In", "In", "P", "P", "Al", "P", "Al", "P", "P", "P", "In", "In", "Al", "Al", "P", "P", "P", "P", "La", "La", "Si", "P", "Si", "La", "La", "Si", "Si", "Si", "La", "La", "Si", "Si", "La", "La", "Si", "Si", "La", "La"], "cartesian_positions_angstrom": [[-5.234, 1.537, -17.562], [-1.112, 2.67, -17.842], [-6.335, 4.207, -17.909], [-2.478, 5.58, -17.884], [-4.575, 5.843, -15.84], [-0.704, 4.037, -15.851], [-4.191, 3.034, -15.075], [-7.328, 1.088, -15.404], [-1.531, 2.586, -14.283], [-2.139, 5.636, -13.528], [-6.202, 2.597, -12.413], [-7.887, 4.583, -11.991], [-4.126, 4.279, -12.013], [-1.872, 3.065, -11.644], [-6.023, 1.386, -10.095], [-2.014, 1.182, -10.032], [-4.129, 5.655, -10.076], [-7.924, 5.694, -9.96], [-6.002, 2.844, -8.041], [-2.033, 2.838, -8.026], [-4.016, 4.416, -8.031], [-8.027, 4.37, -7.99], [-4.012, 0.0, -6.018], [-6.018, 1.294, -6.018], [-8.024, 0.0, -6.018], [-2.006, 1.294, -6.018], [-6.018, 2.846, -4.012], [-2.006, 2.846, -4.012], [-4.012, 4.398, -4.012], [-8.024, 4.398, -4.012], [-4.012, 0.0, -2.006], [-6.018, 1.294, -2.006], [-8.024, 0.0, -2.006], [-2.006, 1.294, -2.006], [-6.018, 2.846, 0.0], [-2.006, 2.846, 0.0], [-4.012, 4.398, 0.0], [-8.024, 4.398, 0.0], [-4.012, 0.0, 2.006], [-6.018, 1.294, 2.006], [-8.024, 0.0, 2.006], [-2.006, 1.294, 2.006], [-6.018, 2.846, 4.012], [-2.006, 2.846, 4.012], [-4.012, 4.398, 4.012], [-8.024, 4.398, 4.012], [-4.012, 0.0, 6.018], [-6.018, 1.294, 6.018], [-8.024, 0.0, 6.018], [-2.006, 1.294, 6.018], [-3.991, 4.345, 7.958], [-0.016, 4.344, 8.022], [-5.996, 2.836, 8.027], [-2.015, 2.759, 8.106], [-4.055, 5.576, 9.939], [-7.992, 5.751, 9.934], [-6.028, 1.379, 10.067], [-2.075, 1.257, 10.165], [-3.915, 4.29, 12.035], [-7.707, 5.27, 12.276], [-0.49, 2.566, 12.335], [-4.571, 1.54, 12.654], [-5.845, 4.428, 13.177], [-2.085, 0.767, 13.946], [-6.38, 2.773, 14.771], [-7.664, 5.798, 15.282], [-3.729, 4.684, 15.378], [-2.296, 1.988, 15.781], [-5.822, 4.987, 17.906], [-1.891, 0.527, 17.673], [-4.744, 2.049, 17.507], [-0.526, 3.471, 17.588], [-2.329, 2.038, 19.683], [-6.385, 3.44, 19.63], [-3.619, 4.888, 19.974], [-7.557, 0.708, 19.906], [-5.877, 5.366, 22.308], [-1.896, 0.799, 21.746], [-4.606, 2.446, 21.983], [-0.627, 3.71, 22.044]]}}], "notes_on_the_results": {"notes": ["in cells 1 and 2 the two interfaces together are rich in the semiconductor's anions, as the search could choose among a face's endings and add atoms; a real contact with fewer to draw on could have another barrier", "in all of its cells the two crystals have mixed, so the interface isn't abrupt: the barrier there is that of the mixed layer found, and not of the contact's own crystal and face, and the interface energy includes the heat of that reaction, as far as this thin cell and short search let it go", "the search could add or remove atoms at the chemical potentials given, as if from a reservoir, and the interface energy includes what that gained; had the two crystals been their only source, with pure elements left over or the alloy's proportions shifted, the same cells would give 0.18 J/m², or less if those elements reacted in turn"]}, "run_times": ["structure search with the learned potential PET-MAD, 3 runs (80 to 124 atoms): 429 to 677 s each on 16 vCPUs (AMD EPYC).", "r²SCAN relaxation in our DFT code, 2 runs (80 to 85 atoms): 74 s each on 16 vCPUs (AMD EPYC).", "r²SCAN single point in our DFT code (85 atoms): 190 s on 16 vCPUs (AMD EPYC).", "r²SCAN single point in our DFT code (80 atoms): 57 s on 16 vCPUs (AMD EPYC)."]}